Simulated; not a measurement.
{"formula": "Fr2SiSb2", "space_group": "Ibam", "property": "Mössbauer parameters", "of": {"nucleus": "121Sb"}, "method": {"name": "r²SCAN+rVV10", "program": "dft", "known_error": "In our tests its isomer shifts missed 16 measured ones by 0.5 mm/s on average, and its quadrupole couplings missed 83 measured ones of various elements, three of them Sb's, by 10% in the median."}, "notes": ["The parameters are for atoms at rest. Velocities are for the γ ray of 37.13 keV. The coupling is eQVzz, for the ground level's tabulated quadrupole moment Q of −543 mb (Stone, IAEA, INDC(NDS)-0833, 2021).", "The isomer shift is against InSb, from the density at the nucleus by a straight line that is fitted to the measured shifts of 16 sites. In our tests that line put InSb itself at +0.47 mm/s, and not at zero. How well it ranks similar crystals hasn't been tested.", "Spin–orbit coupling is left out, which can move the gradients at and beside Sb. In our tests it moved some heavy elements' by next to nothing, and Bi's in Bi₂Se₃ by over half.", "Where the asymmetry is near 1, the signs and Vzz's axis say little.", "The remaining notes are on the crystal's structure and ground state.", "Nearly all the compounds of Fr from which the hull is built are copies of like elements' compounds, so a missing competing phase is likelier than usual.", "Without spin–orbit coupling, a narrow gap in r²SCAN+rVV10 of a compound of Sb, Te, Hg or Tl can be too wide as well as too narrow."], "values": {"sites": {"Sb": {"isomer_shift_mm_per_s": 0.07, "quadrupole_coupling_mm_per_s": 13.78, "Vzz_1e21_V_per_m2": -31.4, "asymmetry": 0.84, "Vzz_axis": "at 86° to its shortest bond (to Si)"}}}, "structure": {"cell": {"a": 8.031, "b": 15.446, "c": 7.04}, "sites": [["Fr", "8j", 0.1648, 0.3567, 0], ["Si", "4a", 0, 0, 0.25], ["Sb", "8j", 0.1555, 0.0951, 0]], "relaxed_in": "r²SCAN+rVV10", "starting_structure": "a guess, made by putting other elements into another crystal's structure, with its cell estimated from like compounds, by learned potentials and a fit to DFT's volumes"}, "ground_state": {"method": "r²SCAN+rVV10", "program": "dft", "energy_above_hull_meV_per_atom": 39, "magnetic_order": "none"}, "notes_on_the_results": {"notes": ["By Löwdin's projections, Sb's valence shell holds 1.68 s and 3.93 p electrons, of which the p orbital along the axis of Vzz holds 1.67 electrons, and the two across it 1.13 each on average. These counts move charge from anions to cations, so they compare only between sites with like neighbours, and to about 0.03 electron. In our tests such counts followed large changes of a gradient, but not always those of about 10%. In a few test crystals an s electron was worth about −19 mm/s of shift, and a p electron +1."]}, "run_times": {"this_property": ["r²SCAN+rVV10 single point with electric field gradients (10 atoms, 96 k-points): 56 s on 4 vCPUs (Intel Xeon).", "r²SCAN+rVV10 single point (10 atoms, 96 k-points): 1.7 min on 4 vCPUs (Intel Xeon).", "Together these used 10 vCPU-minutes."]}}